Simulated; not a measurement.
{"formula": "ZrVCl6", "space_group": "P-31c", "property": "magnetic ground state among collinear orders", "method": {"name": "r²SCAN+U+rVV10 (U = 1 eV on V)", "program": "dft", "known_error": "On oxides and halides with a U in our tests, it told rightly whether a magnet has a net moment or is an antiferromagnet in 158 of 184, missed measured ordered moments by 0.3 μB on average, and gave an order to 10 of 11 that really have none. Its competing phases and elements may have used any of our builds. Put on one zero, their energies agreed within 0.13 meV per atom in nine of ten, but about one magnetic run in fifty ended in another state."}, "notes": ["The moments are spins alone, and a site's is that within a sphere whose radius is about 0.4 of its atom's shortest bond.", "In our tests on five chlorides and bromides, the gap in r²SCAN with a U was up to 1.5 eV too narrow."], "caution": "Some of these results are doubtful; see the notes after them.", "values": {"magnetic_order": "antiferromagnetic", "kind_of_order_is_decided_in_this_method": false, "net_moment_μB_per_formula_unit": 0.0, "site_moments_μB": {"V": [2.45, -2.45]}, "list_of_orders": [{"order": "spins opposed in all of the V–V pairs at 5.87 Å and 2/3 at 6.23 Å", "energy_meV_per_magnetic_atom": -0.4}, {"order": "spins opposed in half of the V–V pairs at 5.87 Å and 2/3 at 6.23 Å", "energy_meV_per_magnetic_atom": -0.3}, {"order": "the ground state's order (spins opposed in all of the V–V pairs at 5.87 Å and none at 6.23 Å)", "energy_meV_per_magnetic_atom": -0.2}, {"order": "spins opposed in none of the V–V pairs at 5.87 Å and 2/3 at 6.23 Å", "energy_meV_per_magnetic_atom": -0.2}, {"order": "parallel spins", "energy_meV_per_magnetic_atom": 0}]}, "structure": {"cell": {"a": 6.227, "c": 11.737}, "sites": [["Zr", "2c", "1/3", "2/3", 0.25], ["V", "2a", 0, 0, 0.25], ["Cl", "12i", 0.0141, 0.3343, 0.1289]], "relaxed_in": "r²SCAN+U+rVV10 (U = 1 eV on V)", "starting_structure": "a calculated one, made by putting other elements into a structure from the Materials Project or the Crystallography Open Database and relaxing it with the learned potential PET-OMat"}, "ground_state": {"method": "r²SCAN+U+rVV10", "program": "dft", "energy_above_hull_meV_per_atom": 0}, "notes_on_the_results": {"notes": ["By their coarse meshes of k-points, the list's energies can be several meV off.", "The lowest orders that were compared lie within 1 meV per magnetic atom of each other, so in this method the crystal would order only below about 10 K, if at all, unless other pairs of spins couple more strongly.", "The magnetic order is undecided, since the lowest states are too close to rank with confidence. One of them has a net moment of 3.0 μB per formula unit, and the values are for another. Spins are opposed in all of the V–V pairs at 5.87 Å and in none at 6.23 Å. The spins form alternating (001) layers, 5.9 Å apart.", "This is the lowest state found from 12 collinear starts. The list's distances and energies, per V, are from rougher runs with fewer k-points, on the structure relaxed from parallel spins. With the full k-points, and relaxed only where that promised a gain, this state lies 0.2 meV per V below parallel spins. Relaxing this order promised next to no gain, so its structure is the one to which the parallel start relaxed. The order that is lowest in the list has no final run to set against this one, so the pattern of the opposed spins is in doubt. The gap depends on the order: in r²SCAN+U+rVV10 and on the same k-points, another state, with a net moment of 3.0 μB per formula unit, has a gap that is 0.07 eV narrower. The list leaves out further states, from −0.1 up."]}}